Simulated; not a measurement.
{"formula": "BOS", "space_group": "P1", "property": "electric field gradients and quadrupole couplings", "method": {"name": "r²SCAN+rVV10", "program": "dft", "known_error": "In our tests on 74 crystals, 83 quadrupole couplings of various elements lay typically 10% from the measured ones, and within 25% four times in five, though small ones can be far off."}, "notes": ["The gradients are for atoms at rest. Vzz is the tensor's principal value of largest size. A coupling is the size of eQVzz/h, for the isotope's tabulated quadrupole moment Q (Stone, IAEA, INDC(NDS)-0833, 2021). A site's number counts its element's sites in the structure's order.", "The remaining notes are on the crystal's structure and ground state.", "The gap in r²SCAN+rVV10 is typically 20 to 30% too narrow, by our tests."], "values": {"sites": {"B1": {"Vzz_1e21_V_per_m2": 2.37, "asymmetry": 0.27, "Vzz_axis": "at 89° to its shortest bond (to O)", "isotope": "11B", "quadrupole_coupling_size_MHz": 2.32, "highest_NQR_line_MHz": 1.18}, "B2": {"Vzz_1e21_V_per_m2": 2.36, "asymmetry": 0.28, "Vzz_axis": "at 90° to its shortest bond (to O)", "isotope": "11B", "quadrupole_coupling_size_MHz": 2.31, "highest_NQR_line_MHz": 1.17}, "O1": {"Vzz_1e21_V_per_m2": 8.04, "asymmetry": 0.56, "isotope": "17O", "quadrupole_coupling_size_MHz": 4.98, "highest_NQR_line_MHz": 1.42}, "O2": {"Vzz_1e21_V_per_m2": 8.93, "asymmetry": 0.36, "isotope": "17O", "quadrupole_coupling_size_MHz": 5.53, "highest_NQR_line_MHz": 1.62}, "S1": {"Vzz_1e21_V_per_m2": 23.6, "asymmetry": 0.57, "isotope": "33S", "quadrupole_coupling_size_MHz": 39.6, "highest_NQR_line_MHz": 20.9}, "S2": {"Vzz_1e21_V_per_m2": 24.0, "asymmetry": 0.58, "isotope": "33S", "quadrupole_coupling_size_MHz": 40.2, "highest_NQR_line_MHz": 21.2}}}, "structure": {"cell": {"a": 4.813, "b": 4.679, "c": 4.582, "alpha": 97.97, "beta": 90.91, "gamma": 119.95}, "sites": [["B", "1a", 0, 0, 0], ["B", "1a", 0.4852, 0.9869, 0.0097], ["O", "1a", 0.3046, 0.1169, 0.1315], ["O", "1a", 0.7969, 0.1023, 0.1164], ["S", "1a", 0.2837, 0.6458, 0.6926], ["S", "1a", 0.8724, 0.684, 0.6637]], "relaxed_in": "r²SCAN+rVV10", "starting_structure": "a calculated one from the Alexandria database"}, "ground_state": {"method": "r²SCAN+rVV10", "program": "dft", "energy_above_hull_meV_per_atom": 87, "magnetic_order": "none"}, "notes_on_the_results": {"notes": ["By Löwdin's projections, B1's p orbital along the axis of Vzz holds 0.54 electrons, and the two across it 0.66 each on average; B2's p orbital along the axis of Vzz holds 0.54 electrons, and the two across it 0.66 each on average. These counts move charge from anions to cations, so they compare only between sites with like neighbours, and to about 0.03 electron. In our tests an imbalance of under 0.2 electron followed the gradient poorly."]}, "run_times": {"this_property": ["r²SCAN+rVV10 single point with electric field gradients (6 atoms, 448 k-points): 8 s on 16 vCPUs (AMD EPYC).", "r²SCAN+rVV10 single point (6 atoms, 448 k-points): 10 s on 16 vCPUs (AMD EPYC).", "Together these used 4.8 vCPU-minutes."]}}